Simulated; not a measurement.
{"material": "amorphous Sc₀.₇Si₀.₃O₁.₆₅ on Ge", "family": "amorphous insulators on silicon, germanium and other cubic channels", "design": {"channel": "Ge", "host": "Sc", "guest": "Si", "share": 0.3, "nitrogen": 0}, "what": "one periodic stack of amorphous Sc₀.₇Si₀.₃O₁.₆₅ and Ge(001), with two interfaces", "formula": "Sc36Ge88O100Si15", "method": "A stack is periodic, with two abrupt interfaces on Ge(001), and has no native oxide, interlayer, hydrogen or fixed charge. The insulator has just enough extra anions to take the electrons of the faces' cut bonds. The insulator was melted and quenched between the faces by the learned potential PET-MAD, with every mass set to 25 u, under restraints that keep the channel whole, its back bonds free of anions, the anions apart and the film unpolarised. Then r²SCAN relaxed it for up to about eight steps at one k-point, with the channel's inner planes held, and lined up the two sides by the potentials at their atoms. The insulator's edges are medians over 6 cells of the glass alone, which PET-MAD quenched and r²SCAN relaxed. They are from PBE0 with 1/ε∞ of exact exchange, in one snapshot of PET-MAD's zero-point and 300 K vibrations. The channel's edges are HSE06's at r²SCAN's lattice, with the valence edge raised as spin–orbit coupling raises r²SCAN's. The code is our DFT code, but for the channel's lattice and spin–orbit shift and the glass's ε∞, which are VASP's.", "check_against_measurements": {"summary": "This method failed its check, against internal photoemission from one group on 12 channels and photoemission from seven groups on silicon. Between channels, a change in the insulator's conduction edge over the channel's valence edge was 0.68 eV off (root mean square), where 0.5 was allowed and predicting no change gives 0.70. A change of insulator was 0.69 eV off for electrons, against 0.64, and 0.87 for holes, against 0.92. Without silica, both were about twice as far off as predicting no change. Against internal photoemission, the conduction edges of insulators other than silica lay 0.5 eV too low on silicon, on average, and 0.5 eV too high on germanium. Barriers for holes were 0.7 eV too high on average, and Al₂O₃'s and HfO₂'s on silicon 0.9 to 2.3 eV too high. Nine of the alloy channels weren't compared, SiGe among them. The channel's gap, which the barrier for electrons subtracts, is unchecked, as are the density, the permittivity and the bonds.", "properties": {}}, "caveats": ["The potential feels no long-range field, and it sets where the ions near the interface end up, and so the interface's dipole. Melting eight pairs again in r²SCAN moved their mean barriers by up to 0.7 eV, and the standard errors leave that out.", "A stack has a gap if r²SCAN gives it over 0.3 eV at its one k-point. The others are averaged in, and the mean is unsound if they are the majority.", "By our own rule, a cell is partly crystallised if its cations' strongest Bragg peak is over half a perfect crystal's. Glassy ones have 0.15 to 0.4 of it, and some lie between.", "The hybrid's gaps of these glasses can miss those of real films by about 2 eV either way. Silica's is 9.9 eV against a measured 8.9 (Afanas'ev and Stesmans, 2000)."], "this_stack": {"electron_barrier_ev": 3.052, "hole_barrier_ev": 3.168, "r2scan_gap_at_one_k_point_ev": 0.581}, "mean_of_all_stacks": {"electron_barrier_ev": 3.12, "hole_barrier_ev": 3.101, "percent_with_a_gap": 80.0}, "partly_crystallised": false, "strongest_bragg_peak_of_the_cations": 0.258, "mean_atom_of_the_channel_faces": {"bonds_to_insulator_anions": 2.062, "bonds_to_insulator_cations": 0.0, "bonds_along_the_face": 0.0, "share_with_under_four_bonds": 0.0}, "largest_force_left_ev_angstrom": 0.06, "quench_ps": 14.1, "structure_from_learned_potential": {"lattice_angstrom": [[11.361, 0.0, 0.0], [0.0, 11.361, 0.0], [0.0, 0.0, 32.854]], "sites_fractional": [["Ge", 0.0067, 0.9885, 0.4363], ["Ge", 0.2859, 0.2684, 0.439], ["Ge", 0.9976, 0.4992, 0.4325], ["Ge", 0.289, 0.7773, 0.4305], ["Ge", 0.5041, 0.989, 0.439], ["Ge", 0.7858, 0.2855, 0.4279], ["Ge", 0.4782, 0.4948, 0.4505], ["Ge", 0.7953, 0.7738, 0.4388], ["Ge", 0.1427, 0.378, 0.394], ["Ge", 0.39, 0.1277, 0.3932], ["Ge", 0.1394, 0.882, 0.3897], ["Ge", 0.3919, 0.6213, 0.3922], ["Ge", 0.6209, 0.3891, 0.3915], ["Ge", 0.8903, 0.1272, 0.3922], ["Ge", 0.6397, 0.8762, 0.395], ["Ge", 0.8848, 0.6319, 0.3891], ["Ge", 0.0109, 0.2562, 0.3484], ["Ge", 0.2592, 0.0107, 0.3474], ["Ge", 0.0086, 0.7571, 0.3466], ["Ge", 0.2569, 0.5046, 0.3481], ["Ge", 0.5081, 0.2535, 0.3473], ["Ge", 0.7566, 0.0045, 0.3489], ["Ge", 0.5114, 0.7528, 0.3489], ["Ge", 0.7514, 0.5056, 0.3469], ["Ge", 0.125, 0.125, 0.3026], ["Ge", 0.375, 0.375, 0.3026], ["Ge", 0.125, 0.625, 0.3026], ["Ge", 0.375, 0.875, 0.3026], ["Ge", 0.625, 0.125, 0.3026], ["Ge", 0.875, 0.375, 0.3026], ["Ge", 0.625, 0.625, 0.3026], ["Ge", 0.875, 0.875, 0.3026], ["Ge", 0.0, 0.0, 0.2593], ["Ge", 0.25, 0.25, 0.2593], ["Ge", 0.0, 0.5, 0.2593], ["Ge", 0.25, 0.75, 0.2593], ["Ge", 0.5, 0.0, 0.2593], ["Ge", 0.75, 0.25, 0.2593], ["Ge", 0.5, 0.5, 0.2593], ["Ge", 0.75, 0.75, 0.2593], ["Ge", 0.125, 0.375, 0.2161], ["Ge", 0.375, 0.125, 0.2161], ["Ge", 0.125, 0.875, 0.2161], ["Ge", 0.375, 0.625, 0.2161], ["Ge", 0.625, 0.375, 0.2161], ["Ge", 0.875, 0.125, 0.2161], ["Ge", 0.625, 0.875, 0.2161], ["Ge", 0.875, 0.625, 0.2161], ["Ge", 0.0, 0.25, 0.1729], ["Ge", 0.25, 0.0, 0.1729], ["Ge", 0.0, 0.75, 0.1729], ["Ge", 0.25, 0.5, 0.1729], ["Ge", 0.5, 0.25, 0.1729], ["Ge", 0.75, 0.0, 0.1729], ["Ge", 0.5, 0.75, 0.1729], ["Ge", 0.75, 0.5, 0.1729], ["Ge", 0.125, 0.125, 0.1297], ["Ge", 0.375, 0.375, 0.1297], ["Ge", 0.125, 0.625, 0.1297], ["Ge", 0.375, 0.875, 0.1297], ["Ge", 0.625, 0.125, 0.1297], ["Ge", 0.875, 0.375, 0.1297], ["Ge", 0.625, 0.625, 0.1297], ["Ge", 0.875, 0.875, 0.1297], ["Ge", 0.0073, 0.994, 0.0836], ["Ge", 0.2526, 0.2417, 0.0869], ["Ge", 0.0022, 0.4974, 0.0878], ["Ge", 0.2526, 0.7507, 0.0863], ["Ge", 0.5016, 0.0032, 0.0855], ["Ge", 0.7554, 0.2407, 0.0846], ["Ge", 0.5098, 0.493, 0.0877], ["Ge", 0.7526, 0.753, 0.0835], ["Ge", 0.1272, 0.3673, 0.0473], ["Ge", 0.3702, 0.1184, 0.0403], ["Ge", 0.1302, 0.8641, 0.0375], ["Ge", 0.3926, 0.6288, 0.049], ["Ge", 0.6234, 0.3635, 0.0422], ["Ge", 0.8923, 0.1238, 0.04], ["Ge", 0.6368, 0.8951, 0.0411], ["Ge", 0.8842, 0.6199, 0.0427], ["Ge", 0.0003, 0.2707, 0.9964], ["Ge", 0.2774, 0.9679, 0.993], ["Ge", 0.0492, 0.6918, 0.998], ["Ge", 0.2608, 0.4988, 0.0143], ["Ge", 0.4568, 0.2811, 0.9991], ["Ge", 0.7759, 0.0037, 0.9937], ["Ge", 0.5005, 0.7675, 0.0052], ["Ge", 0.7761, 0.4685, 0.0049], ["O", 0.009, 0.5127, 0.8968], ["O", 0.4558, 0.593, 0.4933], ["Sc", 0.9039, 0.4127, 0.6662], ["Sc", 0.5991, 0.5758, 0.5325], ["Sc", 0.4571, 0.6723, 0.6875], ["O", 0.2301, 0.4225, 0.593], ["O", 0.2567, 0.0335, 0.7004], ["Sc", 0.9199, 0.6433, 0.7178], ["O", 0.8071, 0.7382, 0.6716], ["Sc", 0.5168, 0.2236, 0.6629], ["Si", 0.1771, 0.7814, 0.8555], ["O", 0.5863, 0.4409, 0.7537], ["O", 0.6402, 0.8654, 0.7118], ["O", 0.8917, 0.3905, 0.4453], ["Sc", 0.6121, 0.9167, 0.8589], ["O", 0.0428, 0.7496, 0.8733], ["O", 0.5723, 0.7204, 0.8768], ["O", 0.4617, 0.1648, 0.8064], ["O", 0.5618, 0.7476, 0.6427], ["Sc", 0.8243, 0.1155, 0.9016], ["O", 0.9997, 0.7526, 0.5362], ["Sc", 0.4277, 0.7671, 0.9155], ["Sc", 0.641, 0.1326, 0.5302], ["Si", 0.0945, 0.4044, 0.5761], ["O", 0.6654, 0.518, 0.8698], ["O", 0.3753, 0.8435, 0.9807], ["Sc", 0.4306, 0.527, 0.7709], ["O", 0.4598, 0.5647, 0.8258], ["Si", 0.6876, 0.3639, 0.5048], ["O", 0.5252, 0.0682, 0.5655], ["O", 0.5825, 0.5332, 0.6778], ["O", 0.6479, 0.283, 0.8222], ["O", 0.1802, 0.7149, 0.8118], ["O", 0.2651, 0.0308, 0.9436], ["O", 0.0434, 0.5204, 0.5547], ["O", 0.4299, 0.983, 0.7537], ["O", 0.2297, 0.1978, 0.4811], ["O", 0.32, 0.5869, 0.6593], ["O", 0.9115, 0.3003, 0.7172], ["O", 0.462, 0.2383, 0.9474], ["O", 0.0794, 0.2784, 0.5523], ["Sc", 0.1539, 0.0522, 0.8911], ["O", 0.0606, 0.2541, 0.9475], ["Sc", 0.1965, 0.3138, 0.6448], ["O", 0.3972, 0.8455, 0.6921], ["O", 0.0179, 0.495, 0.747], ["O", 0.2749, 0.7438, 0.8882], ["Sc", 0.3813, 0.3927, 0.9158], ["O", 0.7709, 0.7146, 0.4907], ["O", 0.8461, 0.7989, 0.7461], ["Sc", 0.2868, 0.2542, 0.7406], ["O", 0.3693, 0.9007, 0.5438], ["O", 0.9856, 0.0259, 0.909], ["Si", 0.5361, 0.5813, 0.8649], ["O", 0.5749, 0.0516, 0.4799], ["O", 0.7729, 0.9489, 0.8865], ["Si", 0.1966, 0.7241, 0.7629], ["Si", 0.0744, 0.1595, 0.8025], ["Sc", 0.5514, 0.8473, 0.768], ["O", 0.576, 0.7638, 0.5288], ["O", 0.4587, 0.5492, 0.906], ["O", 0.6059, 0.288, 0.6175], ["O", 0.3812, 0.3769, 0.4605], ["O", 0.3541, 0.4043, 0.982], ["Sc", 0.3451, 0.0021, 0.8117], ["O", 0.0876, 0.708, 0.7321], ["O", 0.8355, 0.9803, 0.7025], ["O", 0.0142, 0.5743, 0.4796], ["Sc", 0.0468, 0.3384, 0.8947], ["O", 0.7655, 0.4643, 0.5287], ["O", 0.5598, 0.7162, 0.9593], ["Sc", 0.773, 0.1502, 0.695], ["O", 0.8581, 0.3962, 0.7933], ["Si", 0.3286, 0.9325, 0.7232], ["Sc", 0.394, 0.7589, 0.5151], ["Sc", 0.6717, 0.6164, 0.6284], ["O", 0.6898, 0.9128, 0.8022], ["Sc", 0.3538, 0.5584, 0.6], ["Sc", 0.2553, 0.0679, 0.6393], ["Si", 0.7817, 0.8433, 0.7039], ["O", 0.5032, 0.6822, 0.7481], ["O", 0.0107, 0.046, 0.563], ["O", 0.455, 0.3049, 0.8684], ["Sc", 0.1384, 0.655, 0.5219], ["O", 0.6615, 0.3099, 0.6997], ["O", 0.1857, 0.9246, 0.8492], ["Sc", 0.5902, 0.2481, 0.759], ["O", 0.8472, 0.8813, 0.9723], ["Sc", 0.2926, 0.2706, 0.8361], ["Sc", 0.5391, 0.9178, 0.6597], ["Sc", 0.8914, 0.5919, 0.5287], ["Si", 0.9559, 0.3706, 0.7581], ["O", 0.403, 0.971, 0.6217], ["Sc", 0.1589, 0.5428, 0.7045], ["O", 0.89, 0.3769, 0.9864], ["O", 0.59, 0.2998, 0.5315], ["O", 0.0093, 0.5553, 0.6721], ["O", 0.8367, 0.2376, 0.6429], ["O", 0.9001, 0.8827, 0.4575], ["Si", 0.6576, 0.4533, 0.7102], ["O", 0.7725, 0.914, 0.5376], ["O", 0.5875, 0.11, 0.8739], ["O", 0.2367, 0.7315, 0.4788], ["O", 0.9718, 0.0649, 0.7956], ["O", 0.4491, 0.237, 0.7227], ["O", 0.6199, 0.4633, 0.4761], ["O", 0.3266, 0.3668, 0.7852], ["O", 0.0588, 0.0158, 0.4863], ["Si", 0.5414, 0.2138, 0.8438], ["O", 0.3211, 0.105, 0.8677], ["O", 0.2158, 0.1354, 0.7891], ["O", 0.1081, 0.1614, 0.6363], ["Sc", 0.9513, 0.9193, 0.5265], ["O", 0.2519, 0.8573, 0.7572], ["O", 0.2802, 0.6139, 0.748], ["Si", 0.3994, 0.0086, 0.5728], ["O", 0.7954, 0.232, 0.5698], ["O", 0.7902, 0.5081, 0.709], ["O", 0.7155, 0.5157, 0.9599], ["O", 0.5328, 0.5586, 0.5873], ["O", 0.4649, 0.8869, 0.8244], ["O", 0.8698, 0.2827, 0.8805], ["O", 0.2325, 0.363, 0.8868], ["O", 0.6146, 0.0798, 0.6694], ["O", 0.1, 0.1942, 0.8518], ["Si", 0.7427, 0.3045, 0.6093], ["O", 0.4935, 0.9253, 0.9101], ["Si", 0.9845, 0.648, 0.9033], ["Sc", 0.9679, 0.1882, 0.5967], ["O", 0.7476, 0.2529, 0.4803], ["Sc", 0.1538, 0.1279, 0.5285], ["O", 0.7528, 0.6795, 0.5653], ["O", 0.2782, 0.0897, 0.5718], ["O", 0.057, 0.2854, 0.7797], ["O", 0.165, 0.5894, 0.985], ["O", 0.0248, 0.3691, 0.6183], ["Sc", 0.689, 0.6365, 0.9221], ["Sc", 0.8242, 0.9871, 0.7706], ["O", 0.287, 0.6593, 0.5564], ["O", 0.2043, 0.3681, 0.7017], ["O", 0.7758, 0.4452, 0.6207], ["O", 0.8461, 0.69, 0.9018], ["Sc", 0.775, 0.3876, 0.8435], ["O", 0.341, 0.217, 0.6468], ["O", 0.4051, 0.8665, 0.4554], ["Si", 0.7153, 0.7864, 0.5328], ["Sc", 0.4358, 0.0851, 0.9131], ["Sc", 0.9024, 0.8702, 0.9152], ["O", 0.7483, 0.1088, 0.9555], ["O", 0.7253, 0.1308, 0.7541], ["O", 0.0188, 0.7199, 0.9461]]}, "structure_after_r2scan": {"lattice_angstrom": [[11.361, 0.0, 0.0], [0.0, 11.361, 0.0], [0.0, 0.0, 32.854]], "sites_fractional": [["Ge", 0.9799, 0.9937, 0.4322], ["Ge", 0.2603, 0.2715, 0.4361], ["Ge", 0.9712, 0.4999, 0.4305], ["Ge", 0.2649, 0.7859, 0.4286], ["Ge", 0.4789, 0.9974, 0.4378], ["Ge", 0.7551, 0.2944, 0.4218], ["Ge", 0.433, 0.5104, 0.4533], ["Ge", 0.7697, 0.7773, 0.434], ["Ge", 0.1236, 0.3847, 0.393], ["Ge", 0.3715, 0.1329, 0.3916], ["Ge", 0.1205, 0.889, 0.3877], ["Ge", 0.3719, 0.6278, 0.3929], ["Ge", 0.5996, 0.4038, 0.3856], ["Ge", 0.8681, 0.1332, 0.3903], ["Ge", 0.6188, 0.8844, 0.3942], ["Ge", 0.8669, 0.6344, 0.387], ["Ge", 0.0028, 0.2534, 0.3475], ["Ge", 0.2529, 0.0079, 0.3457], ["Ge", 0.0014, 0.7527, 0.3456], ["Ge", 0.25, 0.5018, 0.3474], ["Ge", 0.5029, 0.2504, 0.3455], ["Ge", 0.7483, 0.0003, 0.3471], ["Ge", 0.504, 0.7497, 0.3487], ["Ge", 0.7471, 0.5006, 0.3438], ["Ge", 0.125, 0.125, 0.3026], ["Ge", 0.375, 0.375, 0.3026], ["Ge", 0.125, 0.625, 0.3026], ["Ge", 0.375, 0.875, 0.3026], ["Ge", 0.625, 0.125, 0.3026], ["Ge", 0.875, 0.375, 0.3026], ["Ge", 0.625, 0.625, 0.3026], ["Ge", 0.875, 0.875, 0.3026], ["Ge", 0.0, 0.0, 0.2593], ["Ge", 0.25, 0.25, 0.2593], ["Ge", 0.0, 0.5, 0.2593], ["Ge", 0.25, 0.75, 0.2593], ["Ge", 0.5, 0.0, 0.2593], ["Ge", 0.75, 0.25, 0.2593], ["Ge", 0.5, 0.5, 0.2593], ["Ge", 0.75, 0.75, 0.2593], ["Ge", 0.125, 0.375, 0.2161], ["Ge", 0.375, 0.125, 0.2161], ["Ge", 0.125, 0.875, 0.2161], ["Ge", 0.375, 0.625, 0.2161], ["Ge", 0.625, 0.375, 0.2161], ["Ge", 0.875, 0.125, 0.2161], ["Ge", 0.625, 0.875, 0.2161], ["Ge", 0.875, 0.625, 0.2161], ["Ge", 0.0, 0.25, 0.1729], ["Ge", 0.25, 0.0, 0.1729], ["Ge", 0.0, 0.75, 0.1729], ["Ge", 0.25, 0.5, 0.1729], ["Ge", 0.5, 0.25, 0.1729], ["Ge", 0.75, 0.0, 0.1729], ["Ge", 0.5, 0.75, 0.1729], ["Ge", 0.75, 0.5, 0.1729], ["Ge", 0.125, 0.125, 0.1297], ["Ge", 0.375, 0.375, 0.1297], ["Ge", 0.125, 0.625, 0.1297], ["Ge", 0.375, 0.875, 0.1297], ["Ge", 0.625, 0.125, 0.1297], ["Ge", 0.875, 0.375, 0.1297], ["Ge", 0.625, 0.625, 0.1297], ["Ge", 0.875, 0.875, 0.1297], ["Ge", 0.0024, 0.9966, 0.0837], ["Ge", 0.2481, 0.244, 0.0865], ["Ge", 0.9982, 0.4981, 0.0876], ["Ge", 0.2489, 0.7531, 0.0865], ["Ge", 0.498, 0.0052, 0.0855], ["Ge", 0.7499, 0.2442, 0.0841], ["Ge", 0.5075, 0.4947, 0.087], ["Ge", 0.7499, 0.7532, 0.0835], ["Ge", 0.1174, 0.3651, 0.0457], ["Ge", 0.3634, 0.119, 0.0393], ["Ge", 0.1193, 0.8619, 0.0375], ["Ge", 0.3848, 0.6286, 0.0485], ["Ge", 0.6166, 0.3646, 0.0396], ["Ge", 0.8818, 0.1229, 0.0393], ["Ge", 0.6269, 0.8914, 0.0406], ["Ge", 0.8755, 0.6158, 0.0418], ["Ge", 0.9882, 0.2672, 0.994], ["Ge", 0.2606, 0.9686, 0.9936], ["Ge", 0.0373, 0.6894, 0.9975], ["Ge", 0.2492, 0.5016, 0.0146], ["Ge", 0.444, 0.2817, 0.9966], ["Ge", 0.7593, 0.0048, 0.9939], ["Ge", 0.4846, 0.7698, 0.0042], ["Ge", 0.77, 0.4667, 0.0018], ["O", 0.9748, 0.5152, 0.8938], ["O", 0.3993, 0.5777, 0.5007], ["Sc", 0.844, 0.4228, 0.6631], ["Sc", 0.5472, 0.5619, 0.5378], ["Sc", 0.3928, 0.6843, 0.6884], ["O", 0.1763, 0.4337, 0.5927], ["O", 0.2016, 0.0487, 0.6983], ["Sc", 0.8645, 0.645, 0.7185], ["O", 0.7376, 0.747, 0.6671], ["Sc", 0.4551, 0.2314, 0.6606], ["Si", 0.142, 0.7892, 0.8553], ["O", 0.5287, 0.4475, 0.7525], ["O", 0.5818, 0.8767, 0.7101], ["O", 0.8711, 0.3842, 0.4418], ["Sc", 0.5728, 0.9197, 0.8576], ["O", 0.0096, 0.7557, 0.874], ["O", 0.5369, 0.7228, 0.8749], ["O", 0.4154, 0.1727, 0.8054], ["O", 0.4967, 0.7574, 0.6428], ["Sc", 0.7868, 0.1178, 0.9012], ["O", 0.9617, 0.7682, 0.5305], ["Sc", 0.3946, 0.7673, 0.9157], ["Sc", 0.5764, 0.1812, 0.5264], ["Si", 0.042, 0.4194, 0.5743], ["O", 0.6282, 0.5186, 0.8686], ["O", 0.3574, 0.8449, 0.9801], ["Sc", 0.377, 0.5366, 0.7714], ["O", 0.4217, 0.5659, 0.8256], ["Si", 0.6531, 0.3979, 0.4935], ["O", 0.451, 0.1206, 0.5581], ["O", 0.5201, 0.5442, 0.6781], ["O", 0.605, 0.2861, 0.8201], ["O", 0.1398, 0.7245, 0.811], ["O", 0.2343, 0.0281, 0.9439], ["O", 0.0008, 0.5405, 0.5542], ["O", 0.3727, 0.9895, 0.7527], ["O", 0.1957, 0.2116, 0.4792], ["O", 0.2558, 0.6017, 0.6589], ["O", 0.8595, 0.3083, 0.7129], ["O", 0.435, 0.239, 0.9449], ["O", 0.0256, 0.2968, 0.5487], ["Sc", 0.116, 0.0644, 0.8932], ["O", 0.0407, 0.241, 0.9439], ["Sc", 0.1369, 0.3213, 0.6427], ["O", 0.335, 0.8597, 0.6894], ["O", 0.9633, 0.4993, 0.7452], ["O", 0.2432, 0.7479, 0.8862], ["Sc", 0.346, 0.3946, 0.9156], ["O", 0.7414, 0.7202, 0.4851], ["O", 0.788, 0.8018, 0.7419], ["Sc", 0.2273, 0.2651, 0.7394], ["O", 0.3454, 0.9146, 0.5414], ["O", 0.947, 0.0307, 0.9056], ["Si", 0.4994, 0.5837, 0.8643], ["O", 0.5404, 0.0694, 0.4788], ["O", 0.7338, 0.9518, 0.8852], ["Si", 0.1436, 0.7331, 0.7616], ["Si", 0.0296, 0.1654, 0.8005], ["Sc", 0.4987, 0.8576, 0.7671], ["O", 0.5355, 0.7531, 0.5209], ["O", 0.4238, 0.5527, 0.9058], ["O", 0.5427, 0.2989, 0.6148], ["O", 0.376, 0.366, 0.4537], ["O", 0.3403, 0.4061, 0.9818], ["Sc", 0.2994, 0.0116, 0.8123], ["O", 0.03, 0.712, 0.7332], ["O", 0.7784, 0.986, 0.6991], ["O", 0.9868, 0.5774, 0.477], ["Sc", 0.0092, 0.3409, 0.8942], ["O", 0.7449, 0.4764, 0.5185], ["O", 0.5371, 0.7187, 0.9571], ["Sc", 0.7138, 0.1564, 0.6912], ["O", 0.8148, 0.3883, 0.7915], ["Si", 0.2694, 0.9458, 0.7219], ["Sc", 0.3565, 0.766, 0.5154], ["Sc", 0.6158, 0.6327, 0.632], ["O", 0.6433, 0.9228, 0.7997], ["Sc", 0.2961, 0.5737, 0.6001], ["Sc", 0.1971, 0.0754, 0.636], ["Si", 0.7217, 0.8504, 0.701], ["O", 0.4463, 0.6944, 0.748], ["O", 0.9502, 0.0678, 0.5559], ["O", 0.4153, 0.3128, 0.8666], ["Sc", 0.0995, 0.6687, 0.5188], ["O", 0.6023, 0.3187, 0.697], ["O", 0.1481, 0.9329, 0.8503], ["Sc", 0.533, 0.2545, 0.7571], ["O", 0.8274, 0.8855, 0.9698], ["Sc", 0.2507, 0.2794, 0.8356], ["Sc", 0.4792, 0.9281, 0.6584], ["Sc", 0.8544, 0.6078, 0.525], ["Si", 0.9082, 0.3706, 0.7547], ["O", 0.3575, 0.9959, 0.6178], ["Sc", 0.1047, 0.5537, 0.7019], ["O", 0.8829, 0.3764, 0.9808], ["O", 0.5489, 0.3645, 0.5253], ["O", 0.9494, 0.5666, 0.671], ["O", 0.7759, 0.2479, 0.6387], ["O", 0.8719, 0.8885, 0.4522], ["Si", 0.5976, 0.461, 0.7088], ["O", 0.7286, 0.9085, 0.5328], ["O", 0.544, 0.1132, 0.8718], ["O", 0.2084, 0.7397, 0.4764], ["O", 0.9242, 0.0737, 0.7935], ["O", 0.3904, 0.2443, 0.7208], ["O", 0.59, 0.4984, 0.4644], ["O", 0.2751, 0.3763, 0.784], ["O", 0.0236, 0.0254, 0.4825], ["Si", 0.499, 0.2187, 0.8426], ["O", 0.2794, 0.1145, 0.868], ["O", 0.1708, 0.1396, 0.7879], ["O", 0.0496, 0.1695, 0.6314], ["Sc", 0.9024, 0.9308, 0.521], ["O", 0.1894, 0.8677, 0.7536], ["O", 0.228, 0.6251, 0.7448], ["Si", 0.3471, 0.0302, 0.5686], ["O", 0.7256, 0.2449, 0.5657], ["O", 0.7302, 0.5162, 0.7064], ["O", 0.7058, 0.5184, 0.9578], ["O", 0.4746, 0.5724, 0.5903], ["O", 0.4217, 0.8964, 0.8231], ["O", 0.8309, 0.2844, 0.8799], ["O", 0.1948, 0.3664, 0.8869], ["O", 0.5577, 0.0902, 0.6668], ["O", 0.0574, 0.2051, 0.8492], ["Si", 0.6795, 0.3158, 0.6067], ["O", 0.4563, 0.9261, 0.9079], ["Si", 0.953, 0.6497, 0.9032], ["Sc", 0.9104, 0.2023, 0.5916], ["O", 0.6918, 0.2733, 0.4731], ["Sc", 0.1005, 0.1448, 0.5238], ["O", 0.7069, 0.6779, 0.5604], ["O", 0.2137, 0.0883, 0.568], ["O", 0.0153, 0.2848, 0.7727], ["O", 0.1563, 0.592, 0.9836], ["O", 0.9669, 0.3814, 0.6153], ["Sc", 0.6591, 0.6351, 0.9206], ["Sc", 0.7723, 0.9985, 0.7676], ["O", 0.2403, 0.6786, 0.5564], ["O", 0.1492, 0.3794, 0.6992], ["O", 0.7138, 0.4556, 0.6179], ["O", 0.815, 0.6932, 0.9008], ["Sc", 0.735, 0.3855, 0.8424], ["O", 0.2808, 0.2259, 0.6432], ["O", 0.3812, 0.8732, 0.4532], ["Si", 0.6727, 0.7813, 0.5266], ["Sc", 0.3972, 0.0853, 0.9126], ["Sc", 0.8679, 0.873, 0.9118], ["O", 0.7211, 0.1097, 0.9565], ["O", 0.6706, 0.1389, 0.7504], ["O", 0.9912, 0.7113, 0.9467]]}, "definitions": "The barrier for holes is the channel's valence edge less the insulator's, and that for electrons is the insulator's conduction edge less the channel's. By our own rule, the glass's valence edge passes over one filled level for every 20 anions, which in oxides usually puts it 0.2 to 0.7 eV under the highest, and with nitrogen can put it further. Its conduction edge passes over up to as many empty levels that are spread over fewer than ten atoms.", "run_times": ["r²SCAN and HSE06 on the channel's crystal in our DFT code (8 atoms): 44 s on 16 vCPUs (Intel Xeon).", "melt, quench and vibrations of the glass with PET-MAD, 6 runs (106 atoms): 912 to 1,011 s each on 4 vCPUs (Intel Xeon).", "r²SCAN relaxation of the glass in our DFT code, 6 runs (106 atoms): 208 to 504 s each on 16 vCPUs (AMD EPYC, Intel Xeon).", "levels of the glass in our DFT code, once with HSE06 and twice with dielectric-dependent PBE0, 6 runs (106 atoms): 251 to 939 s each on 16 vCPUs (AMD EPYC, Intel Xeon).", "melt and quench of the insulator on the channel with PET-MAD, 10 runs (239 atoms): 622 to 2,443 s each on 16 vCPUs (AMD EPYC, Intel Xeon).", "r²SCAN relaxation of the stack in our DFT code, 10 runs (239 atoms): 214 to 641 s each on 16 vCPUs (AMD EPYC, Intel Xeon)."]}